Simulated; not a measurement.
{"formula": "BaWO4", "space_group": "P2_1/c", "property": "elastic stiffness", "method": {"name": "r²SCAN, from the stresses under strains of about 1% with the atoms relaxed, at 0 K", "program": "dft", "known_error": "In our tests of r²SCAN on semiconductors and insulators without moments, the bulk modulus was typically 6% from the measured one (167 crystals), and the shear modulus 4%, mostly too high (57)."}, "notes": ["The constants are the independent ones, in Voigt's notation, with x along a and y in the plane of a and b.", "The first three moduli are a polycrystal's, as Hill's means of Reuss's and Voigt's bounds, and they give the sound speeds and the Debye temperature. The hydrostatic bulk modulus is a single crystal's, in the limit of zero pressure. The minimum conductivity is Cahill's estimate of what vibrations alone would carry in the same solid fully disordered, at high temperature, and isn't the crystal's.", "An elastically stable crystal can still have unstable vibrations.", "The values leave out spin–orbit coupling.", "The remaining notes are on the crystal's structure and ground state.", "A real form can lie above another if it is made at high pressure or temperature. DFT can also misrank two forms, as r²SCAN puts rutile above anatase, and hcp Co above bcc.", "In a wide-gap oxide of Ti, V, Nb, Ta, Mo or W, the gap in r²SCAN is typically 0 to 15% below the measured edge of absorption, by our tests."], "structure": {"cell": {"a": 7.513, "b": 7.168, "c": 14.758, "beta": 116.23}, "sites": [["Ba", "4e", -0.0002, 0.1539, 0.1574], ["Ba", "4e", 0.4969, 0.5633, 0.8536], ["W", "4e", 0.0112, 0.1563, 0.4186], ["W", "4e", 0.4269, 0.5546, 0.5838], ["O", "4e", 0.1237, 0.0736, 0.5746], ["O", "4e", 0.1437, 0.7515, 0.7056], ["O", "4e", 0.1606, 0.1358, 0.974], ["O", "4e", 0.1779, 0.0232, 0.3875], ["O", "4e", 0.2235, 0.7264, 0.5465], ["O", "4e", 0.3797, 0.0856, 0.1718], ["O", "4e", 0.374, 0.1885, 0.83], ["O", "4e", 0.4223, 0.635, 0.4464]], "relaxed_in": "r²SCAN", "starting_structure": "a calculated one from the Materials Project"}, "values": {"bulk_modulus_GPa": 65.9, "shear_modulus_GPa": 32.7, "young_modulus_GPa": 84.2, "poisson_ratio": 0.29, "elastically_stable": true, "elastic_constants_GPa": {"C11": 157, "C12": 35.0, "C13": 57.5, "C22": 131, "C23": 44.3, "C33": 111, "C44": 29.3, "C55": 22.1, "C66": 42.5, "C15": -12.6, "C25": -17.6, "C35": -23.7, "C46": -6.3}, "density_g_per_cm3": 7.18, "hydrostatic_bulk_modulus_GPa": 57.0, "bulk_modulus_bounds_GPa": [57.0, 74.8], "shear_modulus_bounds_GPa": [29.1, 36.3], "universal_anisotropy_index": 1.5, "bulk_over_shear_modulus": 2.02, "young_moduli_along_x_y_z_GPa": [126, 109, 69.5], "linear_compressibilities_along_x_y_z_per_TPa": [3.23, 6.05, 8.25], "longitudinal_sound_speed_km_per_s": 3.91, "transverse_sound_speed_km_per_s": 2.13, "mean_sound_speed_km_per_s": 2.38, "debye_temperature_K": 288, "minimum_lattice_thermal_conductivity_W_per_m_K": 0.75}, "measured": ["Measured on BaWO4 (I41/a): bulk modulus 57 GPa.", "Measured on BaWO4 (scheelite, I41/a): bulk modulus 52 GPa (300 K, powder x-ray diffraction under pressure).", "Measured on BaWO4 (tetragonal, I41/a): density 6.35 g/cm³.", "Measured on BaWO4 (tetragonal, I41/a): density 6.4 g/cm³."], "ground_state": {"method": "r²SCAN", "program": "dft", "energy_above_hull_meV_per_atom": 35, "magnetic_order": "none"}, "notes_on_the_results": {"notes": ["The remaining notes are on the crystal's structure and ground state.", "The crystal lies 35 meV per atom above another structure of this formula, one from the Materials Project in space group I4_1/a."]}, "run_times": {"this_property": ["r²SCAN relaxation in a fixed cell for the elastic constants, 9 runs (48 atoms, 36 k-points): from 35 s (4 steps) to 2.2 min (6 steps) on 16 vCPUs, summing to 11 min."]}}